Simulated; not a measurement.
{"formula": "Y6S5", "space_group": "C2/m", "property": "band gap", "method": {"name": "HSE06, without phonons or spin–orbit coupling", "program": "dft", "known_error": "In our tests HSE06 closed several narrow gaps, of up to 0.3 eV, and an optical one of 0.75 eV. A zero can also be false where the real crystal has a lower symmetry."}, "notes": ["The calculation keeps the crystal's symmetry, so it could miss a gap that needs orbitals or charges to order, or atoms to pair."], "structure": {"cell": {"a": 6.728, "b": 11.633, "c": 6.728, "beta": 109.52}, "sites": [["Y", "4i", 0.2487, 0, 0.7541], ["Y", "8j", 0.2496, 0.1679, 0.2501], ["S", "2a", 0, 0, 0], ["S", "4g", 0, 0.3315, 0], ["S", "4h", 0, 0.1657, 0.5]], "relaxed_in": "r²SCAN", "starting_structure": "a calculated one from the Alexandria database"}, "values": {"band_gap_eV": 0.0}, "ground_state": {"method": "r²SCAN", "program": "dft", "energy_above_hull_meV_per_atom": 0, "band_gap_eV": 0.0, "magnetic_order": "none"}, "run_times": {"this_property": ["HSE06 single point with band energies (11 atoms, 63 k-points, bands at 15 k-points): 3.5 min on 16 vCPUs (AMD EPYC)."]}}